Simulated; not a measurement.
{"series": "Two layers of HfS₂, antiparallel", "what_changes": "the density of added electrons", "about": "These values are gathered from the members' own records, and the series may have further members that aren't given here. A pair of members is compared in the methods that have both. The methods disagree on it if two put it in opposite orders, each by more than any stated margin, and it's otherwise too close to tell if one is within that margin. Signs are counted likewise. A percentage is null where the mean size is within the margin. Agreement between methods doesn't show that they're right.", "quantities": [{"quantity": "the potential's step in the first hollow (AbC AcB), in mV", "methods_and_checks": ["Plane-wave PAW DFT in VASP, for free-standing layers with static nuclei, each in its method's own structure. Each layer's type of structure is assumed, and it may never have been made in that form. A stacking's letters are its planes' sites from the bottom, with capitals for the anions and a space between layers. A step is the electrostatic potential in the vacuum above less that below. With carriers, r²SCAN+rVV10's steps are 38% off those measured in bilayers over one gate, and mostly too high. The atoms are held."], "members": [{"member": "−3×10¹³ electrons/cm²", "r²SCAN+rVV10": 14.3, "LDA": 35.2}, {"member": "−1×10¹³ electrons/cm²", "r²SCAN+rVV10": 18.6, "LDA": 45.8}, {"member": "−0.3×10¹³ electrons/cm²", "r²SCAN+rVV10": 25.2, "LDA": 59.2}, {"member": "0×10¹³ electrons/cm²", "r²SCAN+rVV10": 33.1, "LDA": 70.2}, {"member": "+0.3×10¹³ electrons/cm²", "r²SCAN+rVV10": 21.4, "LDA": 53.8}, {"member": "+1×10¹³ electrons/cm²", "r²SCAN+rVV10": 11.5, "LDA": 33.4}, {"member": "+3×10¹³ electrons/cm²", "r²SCAN+rVV10": 4.9, "LDA": 16.5}], "agreement": {"margin": 0.5, "all methods": {"on_each_member's_sign": {"agree": 7, "disagree": 0}, "on_each_pair's_order": {"agree": 21, "disagree": 0}}, "LDA against r²SCAN+rVV10": {"on_each_member's_sign": {"agree": 7, "disagree": 0}, "on_each_pair's_order": {"agree": 21, "disagree": 0}, "mean_difference": 26.4, "mean_absolute_difference_as_percent_of_the_mean_size": 143.5, "mean_absolute_difference_in_changes_between_members_as_percent_of_their_mean_size": 95.0}}}, {"quantity": "the energy of the bridge over the first hollow (AbC AcB), in meV per cell"}]}